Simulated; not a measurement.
{"material": "amorphous Al₆₄Zn₃₆ oxide", "nominal_atomic_percent": {"Al": 27.59, "O": 56.9, "Zn": 15.52}, "how_its_cells_were_made": "The learned potential PET-MAD-S 1.6 cooled 6 melts of about 101 atoms (starting temperature 2800 to 3400 K) at 62 to 75 K/ps, with its pressure corrected to DFT's, to 45% of their starting temperature, and then to 300 K in a few ps. VASP, in r²SCAN+rVV10 without spin, then relaxed each glass's atoms and volume at 0 K. Springs kept the hot anions from pairing. So fast a quench leaves more disorder than a real glass has, and the composition may really crystallise or unmix.", "cell": "Number 2 of 6. One cell's values scatter about the glass's.", "atoms_in_the_cell": {"Al": 28, "O": 57, "Zn": 15}, "structure": {"method": "A learned potential's quench, last relaxed in r²SCAN+rVV10 by our DFT code.", "cubic_cell_side_angstrom": 10.415, "positions_angstrom": {"Al": [[5.75, 7.8, 3.26], [9.91, 4.37, 8.58], [9.48, 3.28, 5.56], [0.13, 6.27, 6.17], [8.26, 9.68, 9.35], [5.81, 5.75, 8.23], [2.63, 2.15, 9.64], [3.36, 3.67, 1.76], [3.03, 7.02, 3.67], [2.52, 8.7, 9.48], [6.56, 4.43, 2.05], [0.2, 6.0, 2.32], [5.14, 2.6, 8.59], [9.57, 9.3, 6.68], [6.57, 3.03, 4.76], [9.95, 1.59, 8.18], [9.45, 1.04, 3.23], [4.26, 2.21, 5.66], [5.06, 5.58, 5.41], [7.49, 3.5, 9.7], [5.97, 0.53, 3.17], [0.53, 0.54, 0.38], [8.59, 6.76, 8.67], [5.52, 0.62, 10.41], [1.74, 5.75, 10.21], [3.61, 9.64, 4.58], [7.8, 7.23, 1.54], [5.43, 8.41, 9.32]], "O": [[1.58, 9.5, 0.37], [2.64, 2.92, 6.14], [7.72, 3.71, 1.03], [9.06, 8.52, 8.2], [8.32, 7.6, 10.34], [2.4, 6.97, 9.17], [7.17, 6.66, 7.57], [4.17, 7.63, 2.45], [5.1, 0.44, 1.67], [9.58, 5.05, 5.23], [1.03, 1.38, 9.28], [6.17, 4.08, 8.54], [5.33, 1.61, 7.07], [8.43, 5.07, 9.33], [8.41, 0.64, 8.22], [1.8, 5.67, 6.25], [5.41, 1.79, 4.29], [1.32, 6.82, 3.39], [5.32, 9.48, 4.07], [7.15, 8.57, 2.51], [4.54, 6.04, 7.02], [2.81, 3.26, 3.39], [1.13, 4.4, 9.27], [3.87, 5.6, 4.16], [7.16, 4.22, 3.67], [0.21, 4.28, 2.19], [5.03, 3.92, 1.55], [10.33, 1.53, 1.74], [10.35, 7.99, 5.73], [2.51, 9.19, 7.82], [3.18, 8.04, 5.14], [5.31, 8.86, 7.61], [2.51, 2.36, 0.93], [9.47, 10.05, 0.13], [7.7, 0.9, 3.25], [10.27, 2.18, 4.39], [3.54, 3.38, 8.75], [6.38, 2.02, 9.79], [6.39, 6.23, 1.95], [6.57, 9.66, 9.87], [7.92, 9.54, 5.88], [9.01, 6.63, 2.68], [2.45, 9.76, 3.27], [10.0, 6.03, 7.79], [4.08, 1.04, 9.35], [7.88, 2.55, 5.78], [4.08, 8.95, 10.28], [5.28, 3.85, 5.64], [9.92, 9.81, 3.5], [6.29, 6.83, 4.76], [0.48, 6.6, 0.69], [9.22, 2.79, 9.45], [2.86, 5.26, 1.06], [3.36, 0.57, 5.66], [10.19, 3.14, 7.18], [0.08, 0.42, 6.79], [5.46, 6.69, 9.68]], "Zn": [[2.44, 4.43, 4.83], [2.99, 7.39, 7.05], [3.46, 9.56, 1.65], [0.89, 8.68, 4.04], [10.26, 8.31, 0.35], [2.36, 4.37, 7.61], [4.57, 6.16, 0.93], [1.49, 1.33, 5.91], [4.03, 10.36, 7.54], [9.59, 3.33, 0.94], [6.62, 8.13, 6.42], [7.2, 0.93, 6.75], [8.1, 5.83, 4.23], [1.15, 2.68, 2.81], [8.14, 9.31, 3.96]]}}, "density": {"method": "The volume that VASP's r²SCAN+rVV10 gave after the learned potential's quench.", "known_error": "It was 4% from the measured density (root mean square) in 45 oxide glasses and dense films.", "g_per_cm3": 3.89}, "thermal_conductivity": {"method": "Calculated by the harmonic theory of Allen and Feldman, in r²SCAN+rVV10 without spin, by our plane-wave PAW DFT code. That relaxed the cell's atoms again at its volume, to 0.003 eV/Å, and found its force constants by perturbation theory, at 500 eV and Γ. They were interpolated to 4×4×4 wavevectors, with the long-ranged forces of the Born charges. A mode's diffusivity sums its couplings to the others by the heat flux, and we gave that sum's delta function a Gaussian's standard deviation of 1.3 meV, which is four spacings of the lower half of the modes. The modes have Bose–Einstein statistics, and the structure is frozen at every temperature. Anharmonicity, the long free paths of sound waves, any electrons' heat and a film's interfaces are left out.", "known_error": "It usually reads low, and it failed its check on films. For about 55 bulk oxide glasses at room temperature, it gave a median 0.8 of the measured value, and 0.65 to 1.1 for eight in ten. About a quarter of those were measured as diffusivities, which we multiplied by our own heat capacities. For 19 oxide and nitride films the median was 0.8 too, but that range was 0.5 to 1.6, and it predicted the changes between one laboratory's films no better than assuming none. In–Zn and In–Ga–Zn oxides read 0.45 to 0.75, and no oxide of Hf or Zr could be checked. Other temperatures are nearly unchecked, and the cold values can be much lower still, as Si₃N₄'s was at 100 K.", "at_300_k_w_per_m_k": 1.1, "along_x_y_and_z_at_300_k_w_per_m_k": [1.09, 1.22, 0.999], "by_temperature_w_per_m_k": {"100 K": 0.496, "150 K": 0.725, "200 K": 0.893, "250 K": 1.02, "300 K": 1.1, "400 K": 1.22, "500 K": 1.28, "600 K": 1.32}}, "dielectric_response": {"method": "Perturbation theory in r²SCAN+rVV10 by our DFT code, on a shifted 2×2×2 mesh, with the ions' part from the harmonic modes at Γ. One soft mode can dominate that part in a cell.", "known_error": "These weren't themselves checked against measurements. In 356 oxide cells both constants were a median 2% above those of a method in VASP, whose static constant erred by about 25% against measured oxides. That one was 1.6 to 1.8 times too high for five of nine films with much La or Zr, and only 0.4 to 0.6 of the four highest measured constants, those of Nb₂O₅, SrTa₂O₆, LaLuO₃ and a bismuth borate.", "electronic_dielectric_constant": 3.1, "static_dielectric_constant": 11.2, "mean_born_charges_e": {"Al": 2.7, "O": -1.87, "Zn": 2.08}}, "run_times": ["r²SCAN+rVV10 relaxation, perturbation theory with a field and Allen–Feldman sums in our DFT code (100 atoms): 411 s on 16 vCPUs (AMD EPYC)."]}